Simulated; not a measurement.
{"formula": "Mg3Ti2O7", "space_group": "Cmc2_1", "property": "Seebeck coefficient against doping and temperature", "of": {"carriers": "electrons"}, "method": {"name": "Boltzmann equation at a constant relaxation time, on HSE06's bands with spin–orbit coupling, as our own script fitted them to its levels and r²SCAN's", "program": "The DFT code and BoltzTraP2 26.3.1", "known_error": "In our only tests with gaps over 1 eV in r²SCAN, on three oxides and TiCoSb, whose gaps reach 2.2 eV, it fell short of all 14 measured coefficients, typically by a third. Our checks add no k-points between the lines that a note describes, so a value can occasionally be off by several times what they show, above all where many bands cross near an edge, as in a supercell."}, "notes": ["Each mass is that of one parabolic band with as many electrons and the same conductivity or Seebeck coefficient.", "The values without an axis are for grains of all orientations side by side.", "While one sign of carrier conducts, the coefficient depends on how the relaxation time changes with energy, and not on its length. The second set of values has scattering in proportion to the density of states, which in doped crystals missed measurements by more, nearly always falling short, and sometimes had the wrong sign.", "Doping only moves the Fermi level in the static crystal's bands, which is crude at 10²¹ per cm³. Phonon drag and polarons are left out, and whether the crystal can be so doped or so heated isn't calculated.", "The remaining notes are on the crystal's structure and ground state.", "In a wide-gap oxide of Ti, V, Nb, Ta, Mo or W, the gap in r²SCAN is typically 0 to 15% below the measured edge of absorption, by our tests."], "caution": "Some of these results are doubtful; see the notes after them.", "structure": {"cell": {"a": 17.729, "b": 5.131, "c": 5.316}, "sites": [["Mg", "4a", 0, 0.2411, 0], ["Mg", "8b", 0.1945, 0.2566, 0.1171], ["Ti", "8b", 0.1061, 0.2579, 0.5587], ["O", "4a", 0, 0.1358, 0.6073], ["O", "8b", 0.0798, 0.422, 0.2179], ["O", "8b", 0.1324, 0.0626, 0.8476], ["O", "8b", 0.2062, 0.3721, 0.4913]], "relaxed_in": "r²SCAN", "starting_structure": "a calculated one from the Alexandria database"}, "values": {"net_doping_per_cm3": [1e+18, 1e+19, 1e+20, 1e+21], "seebeck_coefficient_microvolt_per_K": {"300 K": [-665, -467, -274, -124], "600 K": [-779, -581, -384, -200], "900 K": [-831, -632, -435, -242]}, "seebeck_coefficient_with_scattering_by_density_of_states_microvolt_per_K": {"300 K": [-597, -399, -207, -47], "600 K": [-699, -500, -304, -128], "900 K": [-765, -566, -369, -183]}, "seebeck_coefficient_by_axis_microvolt_per_K": {"a": {"300 K": [-611, -412, -217, -65], "600 K": [-708, -510, -314, -135], "900 K": [-768, -570, -373, -184]}, "b": {"300 K": [-689, -492, -299, -145], "600 K": [-802, -604, -407, -219], "900 K": [-846, -647, -449, -253]}, "c": {"300 K": [-665, -467, -274, -121], "600 K": [-775, -577, -381, -197], "900 K": [-828, -630, -432, -239]}}, "conductivity_over_relaxation_time_1e18_per_ohm_m_s": {"300 K": [0.011, 0.11, 1.1, 10], "600 K": [0.0092, 0.092, 0.91, 8.4], "900 K": [0.0076, 0.076, 0.76, 7.2]}, "conductivity_over_relaxation_time_by_axis_1e18_per_ohm_m_s": {"a": {"300 K": [0.0037, 0.037, 0.34, 1.7], "600 K": [0.0018, 0.018, 0.17, 1.2], "900 K": [0.0011, 0.011, 0.1, 0.86]}, "b": {"300 K": [0.008, 0.08, 0.81, 8.4], "600 K": [0.0079, 0.079, 0.79, 7.8], "900 K": [0.0072, 0.072, 0.72, 7.0]}, "c": {"300 K": [0.023, 0.23, 2.2, 20], "600 K": [0.018, 0.18, 1.8, 16], "900 K": [0.015, 0.15, 1.5, 14]}}, "fermi_level_above_the_conduction_band_bottom_eV": {"300 K": [-0.13, -0.07, -0.01, 0.08], "600 K": [-0.33, -0.21, -0.09, 0.04], "900 K": [-0.56, -0.38, -0.2, -0.01]}, "conductivity_mass_in_electron_masses": {"300 K": [2.5, 2.5, 2.5, 2.8], "600 K": [3.1, 3.1, 3.1, 3.3], "900 K": [3.7, 3.7, 3.7, 3.9]}, "seebeck_mass_in_electron_masses": {"300 K": [3.8, 3.8, 3.8, 4.7], "600 K": [4.6, 4.6, 4.6, 4.8], "900 K": [4.5, 4.5, 4.5, 4.5]}, "highest_power_factor_over_relaxation_time_1e10_W_per_m_K2_s": {"300 K": 15, "600 K": 34, "900 K": 42}, "doping_at_that_power_factor_per_cm3": {"300 K": 1e+21, "600 K": 1e+21, "900 K": 1e+21}, "seebeck_coefficient_at_that_power_factor_microvolt_per_K": {"300 K": -124, "600 K": -200, "900 K": -242}, "gap_of_these_bands_eV": 4.55}, "ground_state": {"method": "r²SCAN", "program": "dft", "energy_above_hull_meV_per_atom": 72, "magnetic_order": "none"}, "notes_on_the_results": {"notes": ["The bands are r²SCAN's, corrected by a fit to HSE06's own levels at 42 k-points. Near the edges the fit misses a point that is left out of it by about 4 meV, on average.", "The bands have a gap of 4.55 eV, against a gap of 3.34 eV in r²SCAN with spin–orbit coupling.", "Within 0.3 eV of their bottom, the conduction bands have minima at Γ (one valley), at a point near k = (0.99, 0.13, 0) (2 valleys, in one spin–orbit branch, 0.08 eV higher), at the zone-boundary point k = (1, 0, 0) (one valley, in one spin–orbit branch, 0.09 eV higher) and at Γ (one valley, 0.19 eV higher). Here k is in the reciprocal axes of the conventional cell. Valleys with a barrier of under 15 meV between them count as one. Where the coupling parts the spins, a valley that is named for a point may lie beside it. Where two bands cross, the interpolation can make the crossing look like a valley.", "The sums count the calculated bands' states within 1.2 eV of the band edges, with BoltzTraP2's limit on the Fermi function's argument (fd._FD_XMAX) set to 60. For the second set, our script finds the mean squared velocity at each energy in bins of 0.005 meV, on up to eight randomly shifted k-meshes.", "BoltzTraP2 interpolated the bands from 518 k-points that symmetry leaves distinct, and misses further points near the edges by about 1 meV. The crystal's lattice planes lie up to 8.9 Å apart, so each k-point near a band edge was put on a line of 16 across the zone, at right angles to those planes. As a check, the sums were repeated with lines of half as many, and with a Fourier series that is smoother from one line to the next, each time with other random shifts. That changes the given tables of Seebeck coefficients and conductivities by 1% or less, with a coefficient's size taken as at least 86 μV/K and at most 500.", "The highest power factor is sought among the dopings of 10¹⁷ to 10²¹ per cm³ that give the coefficient the carriers' own sign, and leave the Fermi level within 0.5 eV of the gap. At 300, 600 and 900 K it is still rising at one of those limits."]}, "run_times": {"this_property": ["r²SCAN+SOC single point with band energies, 6 runs (24 atoms, 36 k-points): from 22 s (bands at 12 k-points) to 47 s (bands at 55 k-points) on 16 vCPUs (AMD EPYC), summing to 3.3 min.", "Gaussian-process model of a hybrid's correction to the bands, 3 runs: 2 to 3 s each on 4 vCPUs (Intel Xeon), summing to 7 s.", "HSE06+SOC single point with band energies, 5 runs (24 atoms, 36 k-points, bands at 6 k-points, light settings): 1.7 to 2.9 min each on 32 vCPUs, summing to 11 min.", "r²SCAN+SOC single point with band energies, 5 runs (24 atoms, 36 k-points): from 63 s to 3.6 min (both of those: bands at 73 k-points) on 16 vCPUs (Intel Xeon), summing to 12 min.", "BoltzTraP2, band interpolation and Boltzmann transport, 3 runs (24 atoms, 54 bands): from 60 s (327 irreducible k-points) to 76 s (518 irreducible k-points) on 4 vCPUs (AMD EPYC), summing to 3.3 min.", "BoltzTraP2, band interpolation and search for valleys (24 atoms, 54 bands, 160 irreducible k-points): 5 s on 4 vCPUs (AMD EPYC).", "Together these used 10 vCPU-hours."]}}